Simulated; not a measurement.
{"formula": "Ba3As2O", "space_group": "Pbam", "property": "electric field gradients and quadrupole couplings", "method": {"name": "r²SCAN+rVV10", "program": "dft", "known_error": "In our tests on 74 crystals, 83 quadrupole couplings of various elements lay typically 10% from the measured ones, and within 25% four times in five, though small ones can be far off."}, "notes": ["The gradients are for atoms at rest. Vzz is the tensor's principal value of largest size. A coupling is the size of eQVzz/h, for the isotope's tabulated quadrupole moment Q (Stone, IAEA, INDC(NDS)-0833, 2021). A site's number counts its element's sites in the structure's order."], "caution": "The crystal's structure or ground state is in some doubt; see the notes after the results.", "structure": {"cell": {"a": 11.675, "b": 11.767, "c": 5.001}, "sites": [["Ba", "4g", 0.0178, 0.1754, 0], ["Ba", "4g", 0.1798, 0.5063, 0], ["Ba", "4h", 0.2415, 0.7453, 0.5], ["As", "4h", 0.0131, 0.3953, 0.5], ["As", "4h", 0.1054, 0.9887, 0.5], ["O", "4g", 0.2359, 0.2099, 0]], "relaxed_in": "r²SCAN+rVV10", "starting_structure": "a guess, made by putting other elements into another crystal's structure, and relaxing or resizing it with learned potentials"}, "values": {"sites": {"Ba1": {"Vzz_1e21_V_per_m2": -9.84, "asymmetry": 0.05, "isotope": "137Ba", "quadrupole_coupling_size_MHz": 56.2, "highest_NQR_line_MHz": 28.1}, "Ba2": {"Vzz_1e21_V_per_m2": -11.4, "asymmetry": 0.11, "isotope": "137Ba", "quadrupole_coupling_size_MHz": 65.2, "highest_NQR_line_MHz": 32.7}, "Ba3": {"Vzz_1e21_V_per_m2": -21.9, "asymmetry": 0.14, "isotope": "137Ba", "quadrupole_coupling_size_MHz": 125, "highest_NQR_line_MHz": 62.6}, "As1": {"Vzz_1e21_V_per_m2": 29.1, "asymmetry": 0.15, "Vzz_axis": "towards a neighbouring As", "isotope": "75As", "quadrupole_coupling_size_MHz": 218, "highest_NQR_line_MHz": 110}, "As2": {"Vzz_1e21_V_per_m2": 28.9, "asymmetry": 0.17, "Vzz_axis": "towards a neighbouring As", "isotope": "75As", "quadrupole_coupling_size_MHz": 217, "highest_NQR_line_MHz": 109}, "O": {"Vzz_1e21_V_per_m2": -3.47, "asymmetry": 0.15, "isotope": "17O", "quadrupole_coupling_size_MHz": 2.15, "highest_NQR_line_MHz": 0.641}}}, "ground_state": {"method": "r²SCAN+rVV10", "program": "dft", "energy_above_hull_meV_per_atom": 0, "magnetic_order": "none"}, "notes_on_the_results": {"notes": ["By Löwdin's projections, As1's p orbital along the axis of Vzz holds 0.95 electrons, and the two across it 1.43 each on average; As2's p orbital along the axis of Vzz holds 0.95 electrons, and the two across it 1.42 each on average. These counts move charge from anions to cations, so they compare only between sites with like neighbours, and to about 0.03 electron. In our tests such counts followed large changes of a gradient, but not always those of about 10%.", "The remaining notes are on the crystal's structure and ground state.", "At its size, the gap in r²SCAN+rVV10 is typically 20 to 40% too narrow, by our tests, and can be under half the real one."]}, "run_times": {"this_property": ["r²SCAN+rVV10 single point with electric field gradients (24 atoms, 72 k-points): 21 s on 16 vCPUs (AMD EPYC).", "r²SCAN+rVV10 single point (24 atoms, 72 k-points): 30 s on 16 vCPUs (AMD EPYC).", "Together these used 14 vCPU-minutes."]}}